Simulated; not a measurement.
{"material": "amorphous Co₇₄Mo₁₃Sc₁₃", "nominal_atomic_percent": {"Co": 74.0, "Mo": 13.0, "Sc": 13.0}, "how_its_cells_were_made": "The learned potential PET-OMat-S 1.0 cooled 4 melts of about 100 atoms (starting temperature 1700 to 2000 K) at 13 to 16 K/ps, with its pressure corrected to DFT's, to 45% of their starting temperature, and then to 300 K in a few ps. VASP, in r²SCAN at one k-point, with collinear spin from a ferromagnetic start, then relaxed each glass's atoms and volume at 0 K. So fast a quench leaves more disorder than a real glass has, and the composition may really crystallise or unmix.", "cell": "Number 3 of 4. One cell's values scatter about the glass's.", "atoms_in_the_cell": {"Co": 73, "Mo": 13, "Sc": 13}, "structure": {"method": "A learned potential's quench, relaxed in r²SCAN by VASP.", "cubic_cell_side_angstrom": 10.841, "positions_angstrom": {"Co": [[5.54, 6.49, 10.58], [6.67, 10.3, 5.89], [1.75, 1.86, 2.73], [8.86, 7.04, 6.84], [9.81, 7.65, 4.56], [4.29, 6.29, 6.27], [9.96, 8.93, 2.24], [2.59, 1.32, 0.68], [0.9, 8.87, 3.99], [2.93, 2.75, 7.81], [4.48, 7.3, 4.13], [0.07, 5.57, 5.74], [4.92, 8.67, 9.92], [6.81, 3.88, 7.95], [4.29, 1.15, 2.51], [5.04, 9.73, 4.22], [8.11, 2.88, 1.03], [6.6, 5.69, 3.59], [2.95, 8.7, 5.46], [4.87, 3.36, 6.26], [2.52, 4.46, 6.32], [6.31, 5.26, 5.94], [2.63, 5.74, 2.3], [3.51, 3.0, 10.13], [8.35, 7.3, 2.74], [3.61, 3.41, 1.89], [10.15, 1.39, 8.83], [1.22, 7.88, 1.77], [1.51, 3.8, 0.99], [4.32, 10.15, 1.14], [4.33, 4.82, 8.3], [2.27, 6.56, 7.34], [9.51, 8.17, 8.78], [6.08, 10.81, 8.22], [8.28, 9.69, 3.85], [8.69, 4.75, 6.97], [5.72, 1.2, 4.47], [5.27, 1.76, 0.42], [10.6, 9.26, 0.01], [8.57, 4.31, 2.93], [1.22, 0.21, 10.02], [10.39, 0.99, 6.49], [7.34, 3.35, 5.11], [6.31, 10.33, 10.46], [5.12, 2.34, 8.49], [6.49, 1.7, 6.7], [10.07, 6.96, 0.25], [10.79, 10.02, 8.26], [1.43, 6.17, 0.15], [1.63, 1.97, 5.53], [2.07, 4.76, 9.07], [1.13, 2.65, 9.7], [3.67, 7.35, 0.99], [7.43, 8.89, 7.96], [1.0, 7.75, 9.26], [1.27, 10.33, 6.03], [1.41, 10.33, 1.86], [3.15, 8.73, 2.83], [8.83, 10.35, 9.77], [3.63, 2.49, 4.4], [2.32, 9.35, 8.03], [8.22, 5.56, 9.64], [8.62, 5.62, 4.83], [10.54, 3.09, 2.45], [8.48, 1.93, 3.18], [9.25, 3.51, 9.16], [3.42, 6.98, 9.29], [8.67, 2.47, 7.1], [8.27, 1.0, 5.21], [1.56, 0.94, 7.82], [5.01, 5.54, 1.88], [3.58, 5.13, 0.04], [8.37, 0.22, 7.62]], "Mo": [[9.96, 4.45, 0.42], [9.34, 9.48, 6.11], [4.21, 4.84, 4.18], [0.55, 8.06, 6.58], [0.36, 3.28, 7.24], [2.41, 9.06, 10.75], [9.93, 3.31, 4.96], [1.59, 3.99, 3.96], [3.85, 0.66, 6.38], [2.8, 0.0, 4.13], [2.06, 6.56, 4.65], [5.99, 4.07, 10.4], [7.54, 5.61, 1.16]], "Sc": [[6.12, 3.19, 2.64], [5.89, 8.17, 2.11], [10.64, 5.93, 2.76], [10.6, 5.76, 8.48], [3.79, 0.35, 9.36], [10.61, 0.47, 3.87], [10.22, 1.15, 0.79], [4.73, 8.78, 7.19], [6.42, 6.5, 8.19], [6.93, 7.8, 5.16], [7.83, 8.2, 10.76], [7.48, 1.74, 9.64], [7.05, 0.25, 1.95]]}}, "density": {"method": "The volume that VASP's r²SCAN gave after the learned potential's quench.", "known_error": "Against 31 measured amorphous metals it was 3% high on average, and its root-mean-square error in a change was 9%.", "g_per_cm3": 7.99}}